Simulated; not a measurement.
{"formula": "Ca3Pd4Sn4", "space_group": "Immm", "property": "Mössbauer parameters", "of": {"nucleus": "119Sn"}, "method": {"name": "r²SCAN", "program": "dft", "known_error": "In our tests its isomer shifts missed 27 measured ones by 0.12 mm/s on average, and its splittings were typically a quarter off, and too large for tin(II)."}, "notes": ["The parameters are for atoms at rest. The splitting has the sign of eQVzz, for the excited nucleus's tabulated quadrupole moment Q of −132 mb (Stone, IAEA, INDC(NDS)-0833, 2021). A site's number counts its element's sites in the structure's order.", "The isomer shift is against CaSnO₃ or SnO₂, from the density at the nucleus by a straight line that is fitted to measured shifts. How well it ranks similar crystals hasn't been tested.", "Spin–orbit coupling is left out, which can move the gradients at and beside Sn. In our tests it moved some heavy elements' by next to nothing, and Bi's in Bi₂Se₃ by over half."], "structure": {"cell": {"a": 4.013, "b": 4.656, "c": 27.272}, "sites": [["Ca", "2a", 0, 0, 0], ["Ca", "4j", 0.5, 0, 0.3535], ["Pd", "4i", 0, 0, 0.2567], ["Pd", "4j", 0.5, 0, 0.0971], ["Sn", "4i", 0, 0, 0.4477], ["Sn", "4j", 0.5, 0, 0.1936]], "relaxed_in": "r²SCAN", "starting_structure": "a calculated one from the Alexandria database"}, "values": {"sites": {"Sn1": {"isomer_shift_mm_per_s": 1.95, "quadrupole_splitting_mm_per_s": 1.62, "Vzz_1e21_V_per_m2": -17.8, "asymmetry": 0.79, "Vzz_axis": "along b"}, "Sn2": {"isomer_shift_mm_per_s": 1.81, "quadrupole_splitting_mm_per_s": -0.82, "Vzz_1e21_V_per_m2": 9.88, "asymmetry": 0.2, "Vzz_axis": "along a"}}, "mean_isomer_shift_mm_per_s": 1.88}, "ground_state": {"method": "r²SCAN", "program": "dft", "energy_above_hull_meV_per_atom": 69, "magnetic_order": "none"}, "notes_on_the_results": {"notes": ["By Löwdin's projections, Sn1's valence shell holds 1.42 s and 3.03 p electrons, of which the p orbital along the axis of Vzz holds 1.13 electrons, and the two across it 0.95 each on average; Sn2's valence shell holds 1.42 s and 2.93 p electrons, of which the p orbital along the axis of Vzz holds 0.91 electrons, and the two across it 1.01 each on average. These counts move charge from anions to cations, so they compare only between sites with like neighbours, and to about 0.03 electron. So small an imbalance says little about the gradient. In a few test crystals an s electron was worth about +3.6 mm/s of shift, and a p electron −0.4."]}, "run_times": {"this_property": ["r²SCAN single point with electric field gradients, 2 runs (11 atoms): 7 s (432 k-points) and 30 s (880 k-points) on 16 vCPUs.", "r²SCAN single point (11 atoms, 432 k-points): 10 s on 16 vCPUs (AMD EPYC).", "Together these used 13 vCPU-minutes."]}}